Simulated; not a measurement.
{"formula": "Cs4AuI2Cl", "space_group": "P2/m", "property": "band gap", "method": {"name": "HSE06, without phonons or spin–orbit coupling, but for the values that name the coupling", "program": "dft", "known_error": "In our tests on 150 semiconductors to which it gave 1 to 4 eV, HSE06 missed the measured gap by 0.3 eV on average, and was up to about 1 eV too narrow in ionic ones."}, "notes": ["The change that spin–orbit coupling makes to the gap is from HSE06 made self-consistent with it.", "In our tests on 16 gaps under 4 eV, HSE06 with the coupling was 0.2 eV narrower than measured on average, and it can be 1 eV narrower in an ionic crystal.", "Coordinates of k are in the reciprocal axes of the conventional cell."], "structure": {"cell": {"a": 9.005, "b": 5.19, "c": 8.982, "beta": 109.43}, "sites": [["Cs", "2m", 0.2638, 0, 0.777], ["Cs", "2n", 0.2475, 0.5, 0.2263], ["Au", "1a", 0, 0, 0], ["I", "1f", 0, 0.5, 0.5], ["I", "1g", 0.5, 0, 0.5], ["Cl", "1e", 0.5, 0.5, 0]], "relaxed_in": "r²SCAN+rVV10", "starting_structure": "a calculated one from the Alexandria database"}, "values": {"band_gap_eV": 3.94, "gap_type": "indirect", "valence_top_at": "zone-boundary point k = (0.5, 0.5, 0)", "conduction_bottom_at": "zone-boundary point k = (0, 0, 0.5)", "least_direct_gap_eV": 4.0, "least_direct_gap_at": "zone-boundary point k = (0.5, 0.5, 0)", "band_gap_with_spin_orbit_eV": 3.87, "least_direct_gap_with_spin_orbit_eV": 3.91}, "ground_state": {"method": "r²SCAN+rVV10", "program": "dft", "energy_above_hull_meV_per_atom": 66, "band_gap_eV": 3.62, "band_gap_with_spin_orbit_eV": 3.51, "magnetic_order": "none"}, "run_times": {"this_property": ["HSE06 single point with band energies, 2 runs (8 atoms): 17 s (18 k-points, bands at 6 k-points) and 19 s (12 k-points, bands at 2 k-points) on 16 vCPUs (Intel Xeon).", "HSE06+SOC single point with band energies (8 atoms, 12 k-points, bands at 2 k-points): 2.3 min on 16 vCPUs (Intel Xeon).", "Together these used 47 vCPU-minutes."]}}